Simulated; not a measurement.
{"reaction": "TaFCl4 → TaFCl3 + Cl", "what": "Loss of Cl from tetrachlorofluorotantalum as a radical, in the gas", "about": "Each species is calculated as one uncharged molecule in vacuum, in its lowest form found, whatever its form in a real solid, liquid or vapour. Molecules are chosen to fill series, and some have never been made.", "series": ["Loss of Cl from TaCl4Z as a radical, in the gas", "Loss of Cl from TaClₙF₅₋ₙ as a radical, in the gas"], "method": {"program": "The DFT code, in Gaussian basis sets, with all electrons and scalar relativity (X2C).", "structures": "Shapes, conformers and spins were searched with the learned potential OrbMol-v2. The lowest few of each spin were then relaxed in PBE0-D3(BJ), which also gave the harmonic vibrations. That used x2c-TZVPPall on C and H, and the energies' basis on other atoms.", "energies": "Single points on those structures, each with a search for lower electronic states, in x2c-TZVPPall (quadruple zeta from K on) with added diffuse functions, and with no counterpoise correction. Open shells are unrestricted, and so is a singlet where that lowers it. Each species has the spin that is lowest in ωB97M-V, which is the main method. ωB97M(2) is a double hybrid. Its second-order term can fail badly for a partly filled d shell, above all in the first row.", "CCSD(T)": "On restricted Hartree–Fock orbitals, in x2c-TZVPPall, plus MP2's change on going to x2c-QZVPPall with added diffuse functions. Hf to Hg instead have cc-pwCVTZ-PP and cc-pwCVQZ-PP, with core potentials. The valence is correlated, with any shells just under it, and the rest is frozen. It isn't extrapolated to a complete basis.", "thermal_terms": "An ideal gas at 1 bar, of rigid rotors with PBE0-D3(BJ)'s unscaled harmonic vibrations. The entropy of modes under about 100 cm⁻¹ is damped by Grimme's formula. Only one conformer counts, so entropies and free energies of floppy molecules are rough. All the methods share these terms, and the spin–orbit shift.", "charges_and_bond_orders": "Intrinsic charges and spin populations come from the DFT code's own form of intrinsic atomic orbitals, and bond orders are Wiberg–Mayer indices in similar orbitals.", "spin_orbit_coupling": "Its shift is that of self-consistent two-component PBE0, in a triple-zeta basis with spin–orbit core potentials on heavy atoms. A light degenerate radical has its first-order lowering instead, and a free F, Cl or Br atom has its hydride's shift plus that lowering (an atom's from the DFT code's built-in PBE atom)."}, "check_against_measurements": "On 30 measured transition metals' bond enthalpies (nearly all to F, Cl or methyl, and none of them to Zr or Hf), ωB97M-V is off by a mean of 18 kJ/mol (4.8%), and passes the marks that were set beforehand. Its changes between like molecules are 23% off, and 47 of the 49 clear ones have the right sign. The other methods' mean errors are PBE0-D3(BJ) 3.7%, r²SCAN-D4 6.2%, ωB97M(2) 5.3%, CCSD(T) 3.8% on 25. CCSD(T)'s leaves out 1 case with a free Cu atom or opposed spins, withheld by a rule made after this check showed that such values can be far off.", "check_of_the_search": "Of 139 random reactions that were searched again, with 2.5 times the effort and other random starts, 0 of 263 species and 2 of 32 saddles came out over 4 kJ/mol lower. The largest fall in a barrier was 41 kJ/mol (13%). The reaction enthalpies moved by a mean of 0.1 kJ/mol (0.04%). That leaves out 1 whose repeat hadn't ended.", "products_less_reactants": {"enthalpy_at_298_K_kJ_per_mol": {"ωB97M-V": 363.3, "PBE0-D3(BJ)": 370.9, "r²SCAN-D4": 384.6, "ωB97M(2)": 373.8, "CCSD(T)": 368.9}, "agreement": "The 5 values agree on its sign. They span 21 kJ/mol, or 6% of ωB97M-V's.", "its_parts_kJ_per_mol": {"ωB97M-V electronic energy": 371.5, "spin–orbit shift": -6.0, "PBE0-D3(BJ) zero-point energy": -4.7, "heating to 298 K": 2.5}, "PBE0-D3(BJ)_entropy_at_298_K_J_per_mol_K": 154, "ωB97M-V_Gibbs_energy_at_1_bar_kJ_per_mol": {"298 K": 317, "500 K": 286, "700 K": 255}, "D3(BJ)_dispersion's_part_of_PBE0's_value_kJ_per_mol": 8.7}, "the_broken_bond_in_PBE0-D3(BJ)": {"ligand": "Cl", "distances_Å": {"Ta–Cl": 2.314}, "bond_order": 0.97, "relaxed_force_constant_N_per_m": 237, "ligand's_intrinsic_charge_e": -0.33, "ligand's_Bader_charge_e": -0.57, "electronic_energy_to_part_the_unrelaxed_fragments_kJ_per_mol": 475, "their_relaxation_afterwards_kJ_per_mol": {"the rest": -96, "the ligand": 0}}, "ceilings_on_the_rate": {"method": "A rough ceiling, as no path was searched: the equilibrium constant, times the rate at which the two products would rejoin if every collision of hard spheres 5 Å across did so, and at most kT/h. A barrier to rejoining, a change of spin or the need to line up makes the real rate lower, perhaps by powers of ten. It's the forward rate alone, in the high-pressure limit, so a small molecule at a reactor's pressure can be far slower, and a surface far faster. The rates aren't checked against measurements, and an error of 10 kJ/mol changes one 8-fold at 300 °C. The methods share their entropies, whose error can be tenfold too, and isn't in the spread.", "200 °C": {"log10_of_the_rate_per_s": {"ωB97M-V": -22.2, "PBE0-D3(BJ)": -23.0, "r²SCAN-D4": -24.6, "ωB97M(2)": -23.4, "CCSD(T)": -22.8}, "spread_across_methods_in_powers_of_ten": 2.4, "in_ωB97M-V": {"set_by": "the products' parting", "ΔH_kJ_per_mol": 363, "log10_of_the_prefactor_of_exp(−ΔH/RT)_per_s": 17.9}}, "300 °C": {"log10_of_the_rate_per_s": {"ωB97M-V": -15.2, "PBE0-D3(BJ)": -15.9, "r²SCAN-D4": -17.2, "ωB97M(2)": -16.2, "CCSD(T)": -15.7}, "spread_across_methods_in_powers_of_ten": 1.9, "in_ωB97M-V": {"set_by": "the products' parting", "ΔH_kJ_per_mol": 363, "log10_of_the_prefactor_of_exp(−ΔH/RT)_per_s": 17.9}}, "400 °C": {"log10_of_the_rate_per_s": {"ωB97M-V": -10.3, "PBE0-D3(BJ)": -10.9, "r²SCAN-D4": -12.0, "ωB97M(2)": -11.2, "CCSD(T)": -10.8}, "spread_across_methods_in_powers_of_ten": 1.7, "in_ωB97M-V": {"set_by": "the products' parting", "ΔH_kJ_per_mol": 363, "log10_of_the_prefactor_of_exp(−ΔH/RT)_per_s": 17.8}}}, "species": [{"species": "TaFCl4", "name": "tetrachlorofluorotantalum", "formula": "Cl4FTa", "spin": "singlet", "starts_relaxed": {"by the learned potential": 16, "by DFT, until clearly higher": 4}, "in_PBE0-D3(BJ)": {"bonds_to_the_centre": [{"ligand": "F", "count": 1, "distances_Å": {"Ta–F": 1.87}, "bond_order": 0.81, "relaxed_force_constant_N_per_m": 427, "ligand's_intrinsic_charge_e": -0.44}, {"ligand": "Cl", "count": 3, "distances_Å": {"Ta–Cl": 2.263}, "bond_order": 1.06, "relaxed_force_constant_N_per_m": 256, "ligand's_intrinsic_charge_e": -0.24}, {"ligand": "Cl", "count": 1, "distances_Å": {"Ta–Cl": 2.314}, "bond_order": 0.97, "relaxed_force_constant_N_per_m": 237, "ligand's_intrinsic_charge_e": -0.33}], "angles_degrees": {"Cl–Ta–Cl": [91, 120], "Cl–Ta–F": [89, 180]}, "centre's_charge_e": {"intrinsic": 1.49, "Bader": 2.73}, "dipole_moment_D": 0.13, "highest_filled_level_eV": -9.35, "orbital_gap_eV": 6.04, "zero_point_energy_kJ_per_mol": 19.5, "entropy_at_298_K_J_per_mol_K": 395, "strongest_harmonic_infrared_bands_[cm⁻¹,km/mol]": [[147, 13], [215, 15], [356, 54], [412, 220], [656, 142]], "atoms_Å": "Ta 0.000 0.000 0.000; F 0.639 0.228 -1.742; Cl -2.104 -0.063 -0.833; Cl -0.791 -0.282 2.156; Cl 1.218 -1.903 0.143; Cl 0.938 1.985 0.551"}}, {"species": "TaFCl3", "name": "trichlorofluorotantalum", "formula": "Cl3FTa", "spin": "doublet", "⟨S²⟩_in_ωB97M-V": 0.752, "starts_relaxed": {"by the learned potential": 16, "by DFT, until clearly higher": 6}, "in_PBE0-D3(BJ)": {"bonds_to_the_centre": [{"ligand": "F", "count": 1, "distances_Å": {"Ta–F": 1.851}, "bond_order": 0.88, "relaxed_force_constant_N_per_m": 471, "ligand's_intrinsic_charge_e": -0.44}, {"ligand": "Cl", "count": 3, "distances_Å": {"Ta–Cl": 2.27}, "bond_order": 1.05, "relaxed_force_constant_N_per_m": 276, "ligand's_intrinsic_charge_e": -0.3}], "angles_degrees": {"Cl–Ta–Cl": [101, 126], "Cl–Ta–F": [100, 130]}, "centre's_charge_e": {"intrinsic": 1.35, "Bader": 2.35}, "centre's_intrinsic_spin_population": 0.92, "dipole_moment_D": 0.25, "highest_filled_level_eV": -6.0, "orbital_gap_eV": 3.1, "zero_point_energy_kJ_per_mol": 14.8, "entropy_at_298_K_J_per_mol_K": 384, "strongest_harmonic_infrared_bands_[cm⁻¹,km/mol]": [[110, 9], [167, 6], [396, 86], [402, 111], [684, 122]], "atoms_Å": "Ta 0.000 0.000 0.000; F -0.536 1.445 -1.025; Cl -0.913 0.553 2.003; Cl 2.079 -0.675 0.626; Cl -0.646 -1.717 -1.337"}}, {"species": "Cl", "name": "chlorine atom", "formula": "Cl", "smiles": "[Cl]", "spin": "doublet", "⟨S²⟩_in_ωB97M-V": 0.752}], "run_times": ["search over shapes, conformers and spins, with the learned potential OrbMol-v2, 2 runs (5 to 6 atoms): 15 to 24 s each on 4 vCPUs (AMD EPYC).", "PBE0-D3(BJ) relaxations and vibrations, in the DFT code, 3 runs (1 to 6 atoms): 5 to 2,432 s each on 4 vCPUs (AMD EPYC, Intel Xeon).", "single points in four functionals, with PBE0's charges and bond orders, in the DFT code, 3 runs (1 to 6 atoms): 7 to 163 s each on 4 vCPUs (AMD EPYC, Intel Xeon).", "PBE0 single points without and with spin–orbit coupling, in the DFT code, 3 runs (2 to 6 atoms): 3 to 85 s each on 4 vCPUs (AMD EPYC).", "CCSD(T) in a triple-zeta basis, and MP2 in a quadruple-zeta one, in the DFT code, 2 runs (5 to 6 atoms): 40 to 196 s each on 16 vCPUs (AMD EPYC).", "CCSD(T) in a triple-zeta basis, and MP2 in a quadruple-zeta one, in the DFT code (1 atoms): 4 s on 4 vCPUs (AMD EPYC).", "PBE0-D3(BJ) single points of the two unrelaxed fragments, in the DFT code (5 atoms): 38 s on 4 vCPUs (AMD EPYC)."]}